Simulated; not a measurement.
{"fragment": "Mo(CH3NCH2)(N(CH3)2)", "formula": "MoC4H11N2", "face": "β-Mo₂N(001)", "about": "Part of a network of reactions for the thermal atomic layer deposition of Mo2N on itself. The slab was cut from the crystal at rev-vdW-DF2's lattice (a = 4.244, c = 7.987 Å), and is 10.3 Å thick, with its lowest 67% of atoms held and Mo and N outermost. In rev-vdW-DF2 it had the lowest surface energy of 12 endings with the film's own formula, of 8 low-index faces that aren't polar, each in its smallest cell. In rev-vdW-DF2's tests of this slab with Cl, CO and an adatom, a finer k-mesh than the energies' moved an energy of adsorption by up to 0.03 eV (1.3%), a wider cell (where the site was the same) by 0.01 eV (0.4%), and more held layers by 0.01 eV (0.6%), where the percentages are of those energies' mean size. In rev-vdW-DF2 3.5% of the bulk crystal's phonon modes are imaginary, down to 125i cm⁻¹, so it may distort, though this slab didn't. By that functional's static energies this ending would take up more N wherever the film is stable, so a lone fragment here binds to a face that would probably be partly covered. Vibrations are taken on a rigid slab, so by the reduced mass the stretch of a bond to one of its N, other than H's, can be a quarter or more too low. The film is taken to be this form of the crystal, though it may grow in another, or be amorphous.", "method": "Plane-wave PAW DFT. rev-vdW-DF2 made the structures and vibrations, from starts that learned potentials proposed, and r²SCAN+rVV10, optB88-vdW and RPBE are single points on those structures. optB88-vdW is close kin to rev-vdW-DF2, so their agreement shows little, and RPBE has no dispersion, so it binds large fragments too weakly. A star marks what is adsorbed. Each fragment is alone in its cell on a clean face, where a film that grows is crowded and rough. Energies are electronic, with no zero-point energy unless they say so. The slab is Mo72N36, with its lowest 72 atoms held, in a cell of 1.08 nm² by 27.5 Å, with a dipole correction. Its k-mesh is 2×2 shifted for structures and 3×3 shifted for energies, which are extrapolated from a Gaussian smearing of 0.2 eV. Each energy had a search for lower electronic states. rev-vdW-DF2's also tested for a magnet, and the other methods have spin only where it found one. Free molecules and solids were relaxed in rev-vdW-DF2 too, in cells and meshes of their own, and each method has one cutoff for them and the slab. Atoms count as bonded within 1.22 times the sum of their covalent radii plus 0.1 Å, and hollows of different stacking aren't told apart. Wavenumbers are with the slab held still, so by the reduced mass the stretch of a bond to one of its atoms is too low, by up to about half where that atom is much the lighter.", "search": "The learned potential PET-MAD relaxed 112 starts, which were made by docking it at random sites. It then tried 96 changes to the lowest. Another learned potential relaxed 144 more starts. DFT relaxed 5 of the proposed structures.", "known_errors": ["Against 9 binding energies of H, O and small molecules on Ru, Rh and Ir, derived from measurements, the mean absolute error was 0.33 eV (29% of the mean size) in rev-vdW-DF2, 0.49 (43%) in r²SCAN+rVV10, 0.33 (29%) in optB88-vdW and 0.29 (25%) in RPBE. In rev-vdW-DF2, all of them were too strong. RPBE's error is mostly that of NH₃ and two alkanes, which it binds too weakly or not at all. In rev-vdW-DF2, 7 differences between them of over 0.2 eV (0.61 on average) were 25% off, and 100% had the right sign. So rev-vdW-DF2 missed our pass mark (0.2 eV and 25%, with differences under 50% off and 85% right in sign). Trends between faces are barely tested. No measured case had a halogen, a precursor or a large ligand, or was on Mo or a compound.", "In all 26 whole reactions that were checked against tabulated enthalpies (of metal halides, carbonyls and RuO₄), all four methods put the way from the gaseous precursor to the film too far uphill, by a mean 1.6 to 1.9 eV a molecule (47% to 57% of the mean size). Their spread doesn't show this error, and how it's shared among the steps is unknown.", "A random 75 early fragments were searched again, about three times as hard and from another seed. In rev-vdW-DF2 that found a state over 0.1 eV lower (3% of a mean formation energy) in 6 of them, by at most 0.8 eV. The larger ones among them had had about 50 to 65 starts on PET-MAD, where later ones have 112."], "first_starts_that_became_something_else_on_PET-MAD": {"Mo(N(CH3)2)(CH3NC)* + 2 H*": 1}, "formation_energy_eV": {"reaction": "Mo(solid) + 4 CH4(g) + 2 NH3(g) → Mo(CH3NCH2)(N(CH3)2)* + 5.5 H2(g)", "rev-vdW-DF2": 2.3, "r²SCAN+rVV10": 2.67, "optB88-vdW": 2.1, "RPBE": 4.89, "range": "2.79 eV, 93% of their mean size (0.57 eV without RPBE)", "signs": "agree"}, "in_rev-vdW-DF2": {"bonded": "Mo to 4 Mo; N to 1 Mo (×2)", "bonds_to_the_slab_Å": {"Mo1–Mo(s)": [2.42, 2.82, 2.88, 3.15], "N5–Mo(s)": [2.17], "N14–Mo(s)": [2.2]}, "own_bonds_Å": {"Mo1–C2": 2.17, "Mo1–N5": 2.09, "C2–N5": 1.42, "N5–C6": 1.47, "Mo1–N14": 2.09, "C10–N14": 1.47, "Mo1–C15": 2.49, "N14–C15": 1.46, "Mo1–H18": 2.06, "C15–H18": 1.15}, "bader_charge_e": -0.4, "bader_charges_e": {"Mo1": 0.76, "C2": 0.09, "N5": -1.13, "C6": 0.31, "C10": 0.31, "N14": -1.1, "C15": 0.26}, "work_function_eV": {"clean": 4.15, "with_it": 3.3}, "d_band_centre_of_the_bonded_atoms_when_clean_eV": -0.3, "largest_move_of_a_slab_atom_Å": 0.2, "wavenumbers_cm-1": "89 94 104 116 150 156 184 189 195 224 231 256 290 303 328 438 474 503 520 532 646 872 882 946 1022 1052 1069 1083 1104 1130 1176 1179 1198 1314 1379 1384 1410 1414 1425 1428 1434 1436 1524 2425 2883 2889 2915 2932 2943 2960 2999 3015 3032 3045", "poses_and_their_eV_above_it_on_the_structures_mesh": [["Mo to 4 Mo; N to 1 Mo (×2)", 0.0], ["Mo to 4 Mo; N to 1 Mo (×2)", 0.12], ["Mo to 4 Mo; C to 1 Mo; N to 1 Mo", 0.43], ["Mo to 4 Mo; C to 1 Mo; N to 1 Mo (×2)", 0.52], ["Mo to 4 Mo; C to 2 Mo; N to 1 Mo (×2)", 0.57]], "structure_Å": "Mo1 0.00 0.00 1.68; C2 0.68 -1.80 2.69; H3 0.78 -1.76 3.78; H4 0.32 -2.75 2.30; N5 1.72 -1.15 1.98; C6 2.81 -0.62 2.82; H7 3.26 0.26 2.34; H8 2.43 -0.34 3.82; H9 3.59 -1.39 2.94; C10 -0.60 2.87 2.80; H11 -0.30 2.54 3.81; H12 0.27 3.32 2.30; H13 -1.38 3.65 2.90; N14 -1.10 1.74 2.00; C15 -2.04 0.92 2.76; H16 -2.04 1.17 3.83; H17 -3.07 0.95 2.36; H18 -1.78 -0.20 2.68; Mo(s) 1.74 1.75 -0.27; Mo(s) -1.10 -1.08 -0.20; Mo(s) -1.17 1.85 -0.19; Mo(s) 1.81 -1.11 -0.18"}, "run_times": ["a search for a fragment's poses with the learned potential PET-MAD (126 atoms): 1,981 s on 16 vCPUs (Intel Xeon).", "relaxations with a learned potential, and not DFT (126 atoms): 39 s on one shared H100.", "rev-vdW-DF2 relaxation of a slab, 6 runs (108 to 126 atoms): 56 to 1,326 s each on 16 vCPUs (AMD EPYC, Intel Xeon).", "rev-vdW-DF2 single point on a slab, with a search for lower electronic states, 3 runs (108 to 126 atoms): 31 to 1,487 s each on 16 vCPUs (AMD EPYC, Intel Xeon).", "r²SCAN+rVV10 single point on a slab, with a search for lower electronic states, 2 runs (108 to 126 atoms): 227 to 276 s each on 16 vCPUs (AMD EPYC).", "optB88-vdW single point on a slab, with a search for lower electronic states, 2 runs (108 to 126 atoms): 90 to 95 s each on 16 vCPUs (Intel Xeon).", "RPBE single point on a slab, with a search for lower electronic states, 2 runs (108 to 126 atoms): 122 to 143 s each on 16 vCPUs (AMD EPYC, Intel Xeon).", "rev-vdW-DF2 force constants of an adsorbate by finite differences in the DFT code, 3 runs (126 atoms): 740 to 2,521 s each on 16 vCPUs (AMD EPYC, Intel Xeon)."]}